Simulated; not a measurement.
{"formula": "CdSnP2", "space_group": "I-42d", "property": "surface energy and band edges", "of": {"face": "(1 0 1)", "termination": "half a plane of P, with Cd at 0.66 Å, P at 1.35 Å and Sn at 1.97 Å beneath it as cut"}, "method": {"name": "r²SCAN+rVV10 on a slab", "program": "dft", "known_error": "In our r²SCAN tests on ten faces, ionisation energies were 0.8 eV too low on average and up to 1.7 (MgO and ZnO), and seven faces' affinities 0.4 eV off on average and up to 1.2; the surface energy is untested."}, "notes": ["The cut leaves half of one plane on each side, and a face that ends in a whole plane can have very different values.", "The cut breaks 7.8 Cd–P (2.56 Å) and 2.6 Sn–P (2.52 Å) bonds per nm², for the two new faces together.", "The slab is bare and stoichiometric. A learned potential (PET-OMat) chose its cut and starting positions, from which r²SCAN+rVV10 relaxed it, with its middle held. A reconstruction may have been missed.", "The values leave out spin–orbit coupling."], "caution": "Some of these results are doubtful; see the notes after them.", "structure": {"cell": {"a": 5.911, "c": 11.551}, "sites": [["Cd", "4a", 0, 0, 0], ["Sn", "4b", 0, 0, 0.5], ["P", "8d", 0.2571, 0.25, 0.125]], "relaxed_in": "r²SCAN+rVV10", "starting_structure": "a calculated one from the Materials Project", "slab": {"atoms": 64, "thickness_A": 21.0, "surface_cell": {"a": 5.91, "b": 12.97, "gamma": 90.0}}}, "values": {"surface_energy_J_per_m2": 0.89, "ionisation_energy_eV": 4.9, "electron_affinity_eV": 4.09, "gap_at_face_eV": 0.81, "tensile_surface_stress_averaged_over_directions_N_per_m": 2.2, "outer_atoms_move_out_from_slab_middle_A": {"P": -0.38}}, "measured": ["Measured on CdSnP2 (chalcopyrite, I-42d): electron affinity 4.41 eV."], "ground_state": {"method": "r²SCAN+rVV10", "program": "dft", "energy_above_hull_meV_per_atom": 0, "magnetic_order": "none"}, "notes_on_the_results": {"notes": ["Relaxing forms new P–P bonds of 2.27 Å.", "It moves P atoms by up to 1.3 Å, so the values are of a face that has rearranged, and may no longer end as it was cut.", "A calculation of the band edges in HSE06 failed.", "Another cut of this face gives 0.86 J/m², as the mean of its two sides.", "Another cut of this face, which the learned potential puts about as low or lower, wasn't calculated to the end or failed a check.", "The remaining notes are on the crystal's structure and ground state.", "At its size, the gap in r²SCAN+rVV10 is typically 20 to 40% too narrow, by our tests, and can be under half the real one."]}, "run_times": {"this_property": ["The learned potential PET-OMat, first guess at the structure, which DFT may not use (8 atoms): 10 s on 4 vCPUs (AMD EPYC).", "The learned potential PET-OMat, screening and relaxations of candidate slabs, 5 runs (at most 128 atoms): from 26 s (1 face) to 3.4 min (13 faces) on 16 vCPUs, summing to 6.3 min.", "r²SCAN+rVV10 relaxation in a fixed cell, 8 runs (cell with vacuum): from 99 s (24 atoms, 16 k-points, 3 steps) to 1.9 h (96 atoms, 8 k-points, 9 steps) on 16 vCPUs (AMD EPYC), summing to 4.0 h.", "r²SCAN+rVV10 single point, 24 runs: from 17 s (8 atoms, 1,200 k-points) to 30 min (64 atoms, 40 k-points, cell with vacuum) on 16 vCPUs, summing to 94 min.", "r²SCAN+rVV10 single point, 7 runs: from 17 s (8 atoms, 165 k-points) to 2.1 min (24 atoms, 9 k-points, cell with vacuum) on 4 vCPUs (AMD EPYC), summing to 5.0 min.", "r²SCAN+rVV10 single point with band energies, 4 runs (cell with vacuum): from 5.1 min (40 atoms, 16 k-points, bands at 20 k-points) to 22 min (96 atoms, 10 k-points, bands at 13 k-points) on 16 vCPUs, summing to 49 min.", "r²SCAN+rVV10 single point with band energies, 2 runs (8 atoms, bands at 1 k-point): 13 s (75 k-points) and 14 s (5×5×5 k-mesh) on 4 vCPUs (AMD EPYC).", "HSE06 single point, 3 runs: from 16 s (8 atoms, 75 k-points) to 46 min (48 atoms, 6 k-points, cell with vacuum) on 16 vCPUs (AMD EPYC), summing to 53 min.", "HSE06 single point (64 atoms, 3 k-points, cell with vacuum): 43 min on 32 vCPUs (AMD EPYC).", "HSE06 single point, unfinished (48 atoms, 6 k-points, cell with vacuum): 5.0 h on 16 vCPUs (AMD EPYC).", "Together these used 221 vCPU-hours.", "These runs were for 7 cuts of its faces together."]}}